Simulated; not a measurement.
{"formula": "CdZn3Se4", "space_group": "P-4m2", "property": "self-trapping of a carrier as a small polaron", "of": {"carrier": "electron"}, "method": {"name": "r²SCAN+rVV10 supercell at one k-point, searched from several distortions in PBEsol, with the carrier's self-interaction avoided by taking its energy from an orbital of the distorted, neutral cell and its forces from a run with a twentieth of it", "program": "VASP 6.6.1, with our DFT code for the permittivities", "known_error": "In 34 cases in oxides and halides, of which only three were free holes, it agreed with measurement on whether a carrier traps itself."}, "notes": ["A starting distortion around a single atom was calculated for Zn and Cd, and for no other element.", "Only a few of the crystal's bonds and sites were distorted, so a trap elsewhere isn't ruled out.", "The remaining notes are on the crystal's structure and ground state.", "The gap in r²SCAN+rVV10 is typically 20 to 30% too narrow, by our tests."], "values": {"trapping_energy_eV": 0.0}, "structure": {"cell": {"a": 4.051, "c": 11.604}, "sites": [["Cd", "1a", 0, 0, 0], ["Zn", "1d", 0, 0, 0.5], ["Zn", "2f", 0.5, 0.5, 0.2616], ["Se", "2g", 0, 0.5, 0.1432], ["Se", "2g", 0, 0.5, 0.6192]], "relaxed_in": "r²SCAN+rVV10", "starting_structure": "a calculated one from the Alexandria database"}, "ground_state": {"method": "r²SCAN+rVV10", "program": "our DFT code", "energy_above_hull_meV_per_atom": 10, "magnetic_order": "none"}, "notes_on_the_results": {"notes": ["The supercell has 64 atoms, and its images lie 11.5 Å apart. In that cell, at one mean-value k-point, away from Γ, VASP relaxed four starting distortions with PBEsol, in which none bound the electron, and then the likeliest of them with r²SCAN+rVV10. In r²SCAN+rVV10, at that k-point, the undistorted cell's lowest empty orbital is 55% on Se, 33% on Zn and 13% on Cd, counting only what lies within spheres about the atoms, which would miss much of it if it is s-like.", "No self-trapped electron was found. From the likeliest starting structure it spread too far to count as localised in both functionals, even when the forces that it exerts on the atoms were artificially increased. So the trapping energy is given as 0. A large polaron, wider than the cell, isn't ruled out."]}, "run_times": {"this_property": ["Our DFT code, r²SCAN single point, 2 runs (8 atoms): 9 s (50 k-points) and 14 s (196 k-points) on 4 vCPUs (AMD EPYC).", "Our DFT code, r²SCAN single point with band energies, 2 runs (8 atoms, 50 k-points): 7 s (bands at 3 k-points) and 16 s (bands at 58 k-points) on 4 vCPUs (AMD EPYC).", "Our DFT code, r²SCAN DFPT Γ-point phonons, permittivity and Born charges with their ground state (8 atoms, 100 k-points, 324-point k-mesh for the density and further k-points of its own for the field's response): 54 s on 16 vCPUs (AMD EPYC)."]}}